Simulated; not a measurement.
{"formula": "Ce6Ru2Hg", "space_group": "C2/m", "property": "magnetic ground state among collinear orders", "method": {"name": "r²SCAN", "program": "dft", "known_error": "On compounds of Ce, Yb and the actinides in our tests, it told rightly whether a magnet has a net moment or is an antiferromagnet in 29 of 41, and gave moments to 30 of 43 that have no magnetic order. Its competing phases and elements may have used any of our builds. Put on one zero, their energies agreed within 0.13 meV per atom in nine of ten, but about one magnetic run in fifty ended in another state."}, "notes": ["The moments are spins alone, and a site's is that within a sphere whose radius is about 0.4 of its atom's shortest bond.", "A label such as Ce1 counts that element's sites, in the structure's order.", "The values with spin–orbit coupling rest on a further run, with no atom moved and the spins started along c. All the others leave it out. A small change in Ce's spin doesn't show that the coupling matters little.", "r²SCAN leaves the 4f electron of trivalent Ce at the Fermi level, which can make an insulator a metal. A partly filled 4f shell has several states in r²SCAN, and a calculation can end in one that is up to 0.1 eV per atom above the lowest.", "r²SCAN can give a metal moments that are too large, or that the real one lacks, and can choose the wrong order.", "The moment on Ce is the spin alone, without the orbital moment, which opposes the spin and is usually larger."], "caution": "Some of these results are doubtful; see the notes after them.", "values": {"magnetic_order": "antiferromagnetic", "kind_of_order_is_decided_in_this_method": false, "net_moment_μB_per_formula_unit": 0.0, "site_moments_μB": {"Ce1": [0.32, -0.32], "Ce2": [0.39, -0.39], "Ce3": [0.76, -0.76], "Ru": [0.05, -0.05]}, "with_spin_orbit": {"sizes_of_spin_moments_μB": {"Ce": {"from": 0.28, "to": 0.72}}}, "without_it_on_the_same_k_points": {"sizes_of_spin_moments_μB": {"Ce": {"from": 0.33, "to": 0.76}}}, "list_of_orders": [{"order": "the ground state's order (spins opposed in none of the Ce1–Ce1 pairs at 2.69 Å, none of the Ce1–Ce3 pairs at 2.96 Å, none of the Ce3–Ce3 pairs at 3.50 Å, 1/3 of the Ce1–Ce3 pairs at 3.65 Å and all of the Ce3–Ce3 pairs at 6.24 Å)", "energy_meV_per_magnetic_atom": -0.2}, {"order": "parallel spins", "energy_meV_per_magnetic_atom": 0}, {"order": "spins opposed in all of the Ce1–Ce1 pairs at 2.69 Å, none of the Ce1–Ce3 pairs at 2.96 Å, all of the Ce3–Ce3 pairs at 3.50 Å, all of the Ce1–Ce3 pairs at 3.65 Å and all of the Ce3–Ce3 pairs at 6.24 Å", "energy_meV_per_magnetic_atom": 1.5}]}, "structure": {"cell": {"a": 10.422, "b": 4.961, "c": 8.693, "beta": 96.5}, "sites": [["Ce", "4i", 0.0543, 0, 0.3667], ["Ce", "4i", 0.2994, 0, 0.8877], ["Ce", "4i", 0.3995, 0, 0.3248], ["Ru", "4i", 0.2673, 0, 0.6253], ["Hg", "2a", 0, 0, 0]], "relaxed_in": "r²SCAN", "starting_structure": "a calculated one from the Alexandria database"}, "ground_state": {"method": "r²SCAN", "program": "dft", "energy_above_hull_meV_per_atom": 0}, "notes_on_the_results": {"notes": ["By their coarse meshes of k-points, the list's energies can be several meV off.", "The magnetic order is undecided, since the lowest states are too close to rank with confidence. One of them has a net moment of 2.2 μB per formula unit, and the values are for another. Spins are parallel out to 3.61 Å, and opposed in half of the Ce2–Ce3 pairs at 3.82 Å and in all of the Ce2–Ce2 pairs at 4.41 Å. That leaves out the Ce atoms with smaller moments.", "This is the lowest state found from 27 collinear starts. The list's distances and energies, per magnetic atom, are from rougher runs with fewer k-points, on the structure relaxed from parallel spins. With the full k-points, and relaxed only where that promised a gain, this state lies 0.4 meV per magnetic atom below parallel spins. Relaxing this order promised next to no gain, so its structure is the one to which the parallel start relaxed. The list leaves out further states, from +2.5 up. The atoms that count as magnetic here are 2/3 of the Ce."]}}